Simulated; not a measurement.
{"formula": "Ba3YTc2O9", "space_group": "P6_3/mmc", "property": "electric field gradients and quadrupole couplings", "method": {"name": "r²SCAN", "program": "dft", "known_error": "In our tests on 74 crystals, none a known magnet or with a U, 83 quadrupole couplings lay typically 10% from the measured ones, but small ones can be far off, and in four salts with nearly degenerate d orbitals Fe's Mössbauer splittings were mostly 1.6 to 3 times too large."}, "notes": ["The gradients are for atoms at rest. Vzz is the tensor's principal value of largest size. A coupling is the size of eQVzz/h, for the isotope's tabulated quadrupole moment Q (Stone, IAEA, INDC(NDS)-0833, 2021). A site's number counts its element's sites in the structure's order.", "The gradients are those of the magnetic state, whose order, uneven filling of the orbitals or slight distortion can give a site a gradient or an asymmetry that the structure's symmetry forbids. Where it makes a site's atoms differ, the largest is given. An NQR line leaves out the hyperfine field of that order, which would split it.", "The remaining notes are on the crystal's structure and ground state.", "Without a U, r²SCAN can turn an insulating oxide or halide with moments into a metal.", "r²SCAN can give a metal moments that are too large, or that the real one lacks, and can choose the wrong order."], "caution": "Some of these results are doubtful; see the notes after them.", "structure": {"cell": {"a": 5.927, "c": 14.401}, "sites": [["Ba", "2b", 0, 0, 0.25], ["Ba", "4f", "1/3", "2/3", 0.0987], ["Y", "2a", 0, 0, 0], ["Tc", "4f", "1/3", "2/3", 0.6639], ["O", "6h", 0.5082, 0.0164, 0.25], ["O", "12k", 0.1759, 0.3518, 0.5895]], "relaxed_in": "r²SCAN", "starting_structure": "a guess, made by putting other elements into another crystal's structure, and relaxing or resizing it with learned potentials"}, "values": {"sites": {"Ba1": {"Vzz_1e21_V_per_m2": 1.63, "asymmetry": 0.0, "isotope": "137Ba", "quadrupole_coupling_size_MHz": 9.31, "highest_NQR_line_MHz": 4.65}, "Ba2": {"Vzz_1e21_V_per_m2": 0.06, "asymmetry": 0.0, "isotope": "137Ba", "quadrupole_coupling_size_MHz": 0.354, "highest_NQR_line_MHz": 0.177}, "Y": {"Vzz_1e21_V_per_m2": 0.36, "asymmetry": 0.0}, "Tc": {"Vzz_1e21_V_per_m2": -2.58, "asymmetry": 0.0, "isotope": "99Tc", "quadrupole_coupling_size_MHz": 8.05, "highest_NQR_line_MHz": 1.34}, "O1": {"Vzz_1e21_V_per_m2": -3.21, "asymmetry": 0.04, "Vzz_axis": "at right angles to c", "isotope": "17O", "quadrupole_coupling_size_MHz": 1.98, "highest_NQR_line_MHz": 0.595}, "O2": {"Vzz_1e21_V_per_m2": 2.89, "asymmetry": 0.57, "Vzz_axis": "towards a neighbouring Tc", "isotope": "17O", "quadrupole_coupling_size_MHz": 1.79, "highest_NQR_line_MHz": 0.507}}}, "ground_state": {"method": "r²SCAN", "program": "dft", "energy_above_hull_meV_per_atom": 7, "magnetic_order": "antiferromagnetic"}, "notes_on_the_results": {"notes": ["By Löwdin's projections, O1's p orbital along the axis of Vzz holds 1.70 electrons, and the two across it 1.62 each on average; O2's p orbital along the axis of Vzz holds 1.58 electrons, and the two across it 1.68 each on average. These counts move charge from anions to cations, so they compare only between sites with like neighbours, and to about 0.03 electron. In our tests an imbalance of under 0.2 electron followed the gradient poorly.", "At Ba1, Ba2, Y and Tc, a coarser mesh of k-points may change the gradient by up to a quarter, or by 0.04 × 10²¹ V/m² where it is small.", "The remaining notes are on the crystal's structure and ground state.", "The Tc ions lie on a symmetry axis and, by a rough count from the net moment, may have their d level partly filled. Uniform strains that split it led to no clearly lower state, but no run started from a Jahn–Teller distortion that alternates from ion to ion. So r²SCAN could have missed a gap that needs such a distortion, or an order of the orbitals or charges.", "The ground state's Fermi level lies about 0.2 eV below a gap of about 1.0 eV, with 2 holes between them for every 30 atoms."]}, "run_times": {"this_property": ["r²SCAN single point with electric field gradients, 2 runs (30 atoms, spin-polarised): 44 s (147 k-points) and 2.1 min (324 k-points) on 16 vCPUs (Intel Xeon).", "r²SCAN single point (30 atoms, 400 k-points, spin-polarised): 99 s on 16 vCPUs (Intel Xeon).", "Together these used 73 vCPU-minutes."]}}